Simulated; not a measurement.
{"formula": "Zn2InO2(PO4)", "space_group": "C2/c", "property": "relaxed structure and formation energy", "method": {"name": "r²SCAN", "program": "dft", "known_error": "On oxides and halides in our tests, it missed measured formation enthalpies by 0.07 eV per atom and volumes by 1% on average. Its competing phases and elements may have used any of our builds. Put on one zero, their energies agreed within 0.13 meV per atom in nine of ten, but about one magnetic run in fifty ended in another state."}, "notes": ["A learned potential took the relaxation's first steps, and DFT finished it. No distortion of lower symmetry was looked for, except any that an order of spins or orbitals brings, so the crystal may be unstable against one.", "The hull is built from a list of measured and predicted phases of these elements, in the same method. Most of those were relaxed by a learned potential and then loosely by DFT, which in a few left the potential's cell as it was.", "A label such as O1 counts that element's sites, in the structure's order.", "Our list of phases has no other structure of this formula, so none was compared.", "The gap in r²SCAN is typically 20 to 30% too narrow, by our tests."], "values": {"formation_energy_eV_per_atom": -1.977, "energy_above_hull_meV_per_atom": 36, "cohesive_energy_eV_per_atom": 4.55, "band_gap_eV": 2.8, "gap_is_direct": false, "least_direct_gap_eV": 2.88, "density_g_per_cm3": 5.32, "volume_Å3_per_atom": 11.62, "magnetic_order": "none", "dimensions_of_bonding": 3, "is_polar": false, "nearest_neighbours_Å": {"P–O": 1.53, "Zn–O": 1.95, "In–O": 2.1}, "neighbours": {"Zn": "5 O at 1.95 to 2.25 Å", "In": "8 O (4 at 2.10 to 2.18 and 4 at 2.47 to 2.68 Å)", "P": "4 O (2 at 1.53 and 2 at 1.55 Å)", "O1": "1 P at 1.55 Å, 2 In at 2.18 and 2.68 Å and 1 Zn at 2.25 Å", "O2": "1 P at 1.53 Å, 1 Zn at 2.04 Å (P–O–Zn 142°) and 1 In at 2.47 Å", "O3": "3 Zn (1 at 1.95, 1 at 2.03 and 1 at 2.08 Å) and 1 In at 2.10 Å"}, "shortest_distances_of_other_pairs_Å": {"Zn–Zn": 2.9, "Zn–In": 3.25}, "lowest_mixture_of_other_formulas": [{"formula": "Zn3(PO4)2", "space_group": "C2/c", "share_of_atoms": 0.65, "formation_energy_eV_per_atom": -2.133, "structure_is_from": "the Materials Project"}, {"formula": "In2O3", "space_group": "Ia-3", "share_of_atoms": 0.25, "formation_energy_eV_per_atom": -1.851, "structure_is_from": "the Materials Project"}, {"formula": "ZnO", "space_group": "P6_3mc", "share_of_atoms": 0.1, "formation_energy_eV_per_atom": -1.636, "structure_is_from": "the Materials Project"}], "energy_above_that_mixture_meV_per_atom": 36}, "structure": {"cell": {"a": 11.473, "b": 6.41, "c": 6.545, "beta": 105.05}, "sites": [["Zn", "8f", 0.2326, 0.0837, 0.1397], ["In", "4e", 0, 0.8083, 0.25], ["P", "4e", 0, 0.3308, 0.25], ["O", "8f", 0.039, 0.1817, 0.0942], ["O", "8f", 0.1018, 0.4732, 0.3688], ["O", "8f", 0.1861, 0.1319, 0.8147]], "relaxed_in": "r²SCAN", "before_relaxation": {"source": "a calculated one from the Alexandria database", "space_group": "C2/c", "cell": {"a": 11.603, "b": 6.52, "c": 6.656, "beta": 105.03}, "sites": [["Zn", "8f", 0.2314, 0.0827, 0.139], ["In", "4e", 0, 0.8021, 0.25], ["P", "4e", 0, 0.3305, 0.25], ["O", "8f", 0.0383, 0.1833, 0.0941], ["O", "8f", 0.1018, 0.4723, 0.3666], ["O", "8f", 0.1856, 0.1331, 0.815]]}}, "notes_on_the_results": {"notes": ["Through its 5 O, Zn shares edges with 1 Zn and 3 In, and corners with 4 Zn (Zn–O–Zn 117 to 122°) and 2 P. Through its 8 O, In shares edges with 6 Zn, 2 In and 2 P, and corners with 2 P. Through its 4 O, P shares edges with 2 In, and corners with 4 Zn and 2 In.", "The formation energy is relative to hcp Zn, tetragonal In, black P (measured enthalpies usually start from red P or else from white P, which lies higher) and O₂ molecules.", "No moments survive from a start with parallel spins.", "The band gap is indirect, from the zone-boundary point k = (1, 0, −0.5) to Γ. The least direct gap lies at Γ. Here k is in the reciprocal axes of the conventional cell."]}, "run_times": {"relaxation_and_ground_state": ["The learned potential PET-MAD, first guess at the structure, which DFT may not use (20 atoms): 14 s on 4 vCPUs (AMD EPYC).", "r²SCAN single point (20 atoms, 48 k-points, spin-polarised): 24 s on 4 vCPUs (AMD EPYC).", "r²SCAN single point (20 atoms, 180 k-points): 11 s on 16 vCPUs (AMD EPYC).", "r²SCAN relaxation (20 atoms, 48 k-points, 6 steps): 8 s on 16 vCPUs (AMD EPYC).", "r²SCAN single point with band energies (20 atoms, 48 k-points, bands at 93 k-points): 8 s on 16 vCPUs (AMD EPYC).", "r²SCAN single point with band energies, 2 runs (20 atoms, 48 k-points): 16 s (bands at 10 k-points) and 18 s (bands at 20 k-points) on 4 vCPUs (AMD EPYC).", "Together these used 12 vCPU-minutes."]}}